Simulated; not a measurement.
{"formula": "Rb2TlGa3F12", "space_group": "R-3m", "property": "band gap", "method": {"name": "HSE06, without phonons or spin–orbit coupling, but for the values that name the coupling", "program": "dft"}, "notes": ["HSE06's band edges were sought on its k-mesh, at points where the ground state's bands lie at or near their edges, and where its own levels pointed to a narrower gap. So a place that symmetry doesn't fix is usually taken from those bands, and is only rough.", "The change that spin–orbit coupling makes to the gap is from HSE06 made self-consistent with it.", "In our tests on five halides of Tl or Pb, HSE06's gap with the coupling was 0.4 to 1.0 eV narrower than the measured one.", "Coordinates of k are in the reciprocal axes of the conventional cell."], "structure": {"cell": {"a": 7.334, "c": 18.236}, "sites": [["Rb", "6c", 0, 0, 0.3818], ["Tl", "3a", 0, 0, 0], ["Ga", "9d", 0.5, 0, 0.5], ["F", "18h", 0.128, 0.872, 0.1506], ["F", "18h", 0.1401, 0.8599, 0.7352]], "relaxed_in": "r²SCAN", "starting_structure": "a calculated one from the Alexandria database"}, "values": {"band_gap_eV": 5.98, "gap_type": "indirect", "valence_top_at": "near k = (0.2, 0.4, 1)", "conduction_bottom_at": "Γ", "least_direct_gap_eV": 6.12, "least_direct_gap_at": "zone-boundary point k = (0, 0, 1.5)", "band_gap_with_spin_orbit_eV": 5.92, "least_direct_gap_with_spin_orbit_eV": 6.03}, "ground_state": {"method": "r²SCAN", "program": "dft", "energy_above_hull_meV_per_atom": 13, "band_gap_eV": 5.14, "band_gap_with_spin_orbit_eV": 5.08, "magnetic_order": "none"}, "notes_on_the_results": {"on_the_method": {"known_error": "In our tests on ten ionic halides to which it gave 4 to 6 eV, HSE06 was 1.1 to 2.6 eV narrower than the measured band gap."}}, "run_times": {"this_property": ["HSE06 single point with band energies, 2 runs (18 atoms): 17 s (25 k-points, bands at 4 k-points) and 22 s (16 k-points, bands at 3 k-points) on 16 vCPUs.", "HSE06+SOC single point with band energies (18 atoms, 16 k-points, bands at 3 k-points): 5.8 min on 16 vCPUs (Intel Xeon).", "Together these used 1.7 vCPU-hours."]}}